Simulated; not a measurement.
{"formula": "Ba4SnAs4", "space_group": "P4_2/nmc", "property": "electronic permittivity and Born charges", "method": {"name": "HSE06 perturbation theory, with the ions held, on the structure from r²SCAN+rVV10", "program": "dft", "known_error": "In our tests of HSE06 on 19 crystals without moments, the electronic permittivity was typically 2% from the measured one, and at worst 35% too low."}, "notes": ["The structure's stability wasn't tested in HSE06.", "The values leave out spin–orbit coupling."], "caution": "Some of these results are doubtful; see the notes after them.", "values": {"electronic_permittivity": null, "refractive_index": null, "principal_refractive_indices": null, "birefringence": null, "reflectance_below_the_gap": null, "electronic_polarisability_Å3_per_formula_unit": null, "electronic_permittivity_tensor": null, "born_charges_e": null}, "structure": {"origin_choice": 2, "cell": {"a": 9.484, "c": 7.001}, "sites": [["Ba", "8g", 0.25, 0.0196, 0.571], ["Sn", "2a", 0.75, 0.25, 0.75], ["As", "8g", 0.25, 0.5197, 0.041]], "relaxed_in": "r²SCAN+rVV10", "starting_structure": "a calculated one from the Alexandria database"}, "ground_state": {"method": "r²SCAN+rVV10", "program": "dft", "energy_above_hull_meV_per_atom": 24, "magnetic_order": "none"}, "notes_on_the_results": {"notes": ["The numbers that follow are only as calculated, and are too unsure to count as results. The response to a field didn't converge with the k-points of our usual mesh, and no finer one was run.", "Electronic permittivity ε∞, with the ions held: 8.13 in the plane of a and b and 7.84 along c, with a mean of 8.04. Well below the gap and above the vibrations, the mean gives a refractive index of 2.835, and the birefringence is 0.051, with the lower index for a field along c.", "Born charges in e, as means over directions: Ba +2.60 (principal values +2.14, +2.72 and +2.94), Sn +2.16, As −3.14 (principal values −4.03, −3.01 and −2.38).", "Where the gap without exact exchange is narrow or closed, as it is here, HSE06's electronic permittivity can be far off.", "The remaining notes are on the crystal's structure and ground state.", "The crystal lies 24 meV per atom above another structure of this formula, one built by analogy with a form of Ba₄GeAs₄, in space group P-43n.", "In r²SCAN+rVV10, a gap as narrow as this crystal's is often half the real one, or less."]}, "run_times": {"this_property": ["HSE06 single point (18 atoms, 3×3×3 k-mesh): 96 s on 16 vCPUs (Intel Xeon).", "HSE06 DFPT permittivity and Born charges with their ground state (18 atoms, 3×3×3 k-mesh): 25 min on 32 vCPUs (Intel Xeon).", "Together these used 14 vCPU-hours."]}}